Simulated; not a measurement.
{"formula": "La2Cu4AuSi3", "space_group": "P-4m2", "property": "Bader charges", "method": {"name": "r²SCAN, with Bader's analysis of the density", "program": "our DFT code", "known_error": "In our tests on over 100 crystals, our DFT code's and VASP's mean charges of an element differed by 0.01 e in the median, and by about 0.3 e at most, in perchlorates, where our DFT code's match a calculation with all the electrons."}, "notes": ["Sites are numbered by element in the order of the structure's list, and are given only where an element's atoms differ by 0.05 e or more.", "A Bader charge is not an oxidation state: in a salt it's usually smaller, and in an alloy it also counts how the atoms share the space.", "Our own script averages the atoms' charges, and gives any maximum of the density on a bond between two like atoms of a non-metal or metalloid to those atoms.", "Electrons between the atoms, as in an electride, count as an atom's unless the density has a maximum there.", "The values leave out spin–orbit coupling."], "values": {"mean_charges_e": {"La": 1.56, "Cu": -0.29, "Au": -0.75, "Si": -0.41}, "charges_of_unlike_sites_e": {"Cu1": -0.33, "Cu2": -0.32, "Cu3": -0.26, "Si1": -0.26, "Si2": -0.48}, "mean_basin_volumes_Å3": {"La": 20.8, "Cu": 14.5, "Au": 21.6, "Si": 18.4}}, "structure": {"cell": {"a": 4.223, "c": 9.904}, "sites": [["La", "2g", 0, 0.5, 0.2418], ["Cu", "1a", 0, 0, 0], ["Cu", "1b", 0.5, 0.5, 0], ["Cu", "2g", 0, 0.5, 0.6378], ["Au", "1c", 0.5, 0.5, 0.5], ["Si", "1d", 0, 0, 0.5], ["Si", "2g", 0, 0.5, 0.8757]], "relaxed_in": "r²SCAN", "starting_structure": "a calculated one from the Alexandria database"}, "ground_state": {"method": "r²SCAN", "program": "our DFT code", "energy_above_hull_meV_per_atom": 70, "magnetic_order": "none"}, "run_times": {"this_property": ["Our DFT code, r²SCAN single point with Bader charges (10 atoms, 486 k-points): 82 s on 4 vCPUs (Intel Xeon)."]}}